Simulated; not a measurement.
{"material": "VH₂ on 4H-SiC(000-1)", "family": "contacts to silicon carbide", "design": {"semiconductor": "4H-SiC", "face": "(000-1)", "contact": "VH2"}, "name": "VH₂ on 4H-SiC(000-1)", "semiconductor": "4H-SiC", "semiconductor_face": "(000-1)", "contact": "VH2", "contact_structure": "relaxed from COD 1538936", "contact_space_group": "Fm-3m", "spin": "none, so any magnetic order is left out", "terminating_element": null, "segregated_element": null, "method": "Periodic cells of alternating semiconductor and contact, each with two interfaces and its own orientation of the contact, which takes the strain. The learned potential PET-MAD chose each cell's endings and arrangement. Our DFT code then relaxed all but the semiconductor's middle in r²SCAN (PAW, 480 eV). A barrier joins r²SCAN's Fermi level to the bulk's HSE06 band edges through the electrostatic potential in that middle, with spin–orbit coupling in the valence edge. It is the named face's, and the interface energy is the mean of that face's and the opposite one's. The interface energy is against the bulk semiconductor and the strained contact, whose strain energy is the learned potential's, at the chemical potentials given, which are in the middle of any range that is left free, and against the pure element for any added atoms. That with no reservoir has each cell at the potentials that favour it least, of those that the two crystals allow. A relaxation has settled once its forces are under 0.12 eV/Å and the next step promises under 0.03 eV, or once they are under 0.35 eV/Å and two steps have gained under 0.03 eV.", "check_against_measurements": {"summary": "This method failed its comparison with measurements on such contacts. Against 8 published barriers of cleanly laid or reacted contacts on bare 6H-SiC, it was 0.39 eV off (root mean square), and 0.18 eV too high on average. Seven more, on oxygen-covered 3C-SiC, were 0.71 eV too low. Over all 15, the difference between two contacts was 0.51 eV off, which is worse than the 0.41 eV of predicting none, and had the right sign in only 12 of 23 pairs that differ by 0.2 eV or more. Most compounds, and interface energies, are unchecked. The calculated gaps are 0.11 to 0.14 eV under the measured ones in Hara's thesis (Kyoto University). So these values are this method's, and aren't known to be a real contact's.", "properties": {}}, "notes": ["with one cell, the barrier is that of the arrangement found, and another search could give a different one", "on this polar face the barrier is rough, as the potential's slope in the semiconductor's middle is followed in a straight line to the face", "every interface is clean and at 0 K; the search lets the outer 3 to 4 Å of each crystal mix, which for a reactive metal can take up most or all of the contact, as that may be only 11 Å thick", "the search is short and can miss the lowest arrangement, and the barriers have no image lowering or band bending", "the k-mesh is shifted to leave out the zone's centre, so states at a band's very edge aren't sampled; a negative barrier means that the Fermi level lies in the band, and its size is rough", "VASP supplied the band edges' small steps from the k-mesh to the true extrema, and the spin–orbit shift", "the search could add or remove outer atoms, so the element that meets the contact needn't be the one that usually ends this face"], "electron_barrier_eV": 0.99, "hole_barrier_eV": 2.15, "hse06_band_gap_eV": 3.14, "interface_energy_J_per_m2": 0.81, "interface_energy_with_no_reservoir_J_per_m2": 1.5, "values_are": "means over the cells", "cells_without_a_result": 0, "barrier_standard_error_eV": 0.27, "barrier_standard_error_is": "from the 0.27 eV by which such a contact's cells usually scatter", "chemical_potentials_against_the_elements_eV": {"Si": -0.36, "C": -0.36, "V": -0.35, "H": -0.18}, "cells": [{"contact_face": "(111)", "contact_strains_percent": [3.9, 3.9], "area_angstrom2": 24.6, "formula": "C24H30Si27V18", "electron_barrier_eV": 0.99, "hole_barrier_eV": 2.15, "interface_energy_J_per_m2": 0.81, "rough_electron_barrier_at_the_opposite_face_eV": 0.48, "k_mesh": [6, 6, 1], "largest_force_eV_per_angstrom": 0.103, "relaxation_settled": true, "thickest_mixed_layer_angstrom": 0.0, "contact_atoms": 48, "contact_atoms_over_3.6_angstrom_from_the_semiconductors": 36, "structure_from_the_learned_potential": {"lattice_angstrom": [[4.614, 2.664, 0.0], [-4.614, 2.664, 0.0], [-0.028, 1.729, 35.303]], "species": ["H", "H", "H", "V", "V", "V", "H", "H", "H", "H", "H", "H", "V", "V", "V", "Si", "Si", "Si", "C", "C", "C", "Si", "Si", "Si", "C", "C", "C", "Si", "Si", "Si", "C", "C", "C", "Si", "Si", "Si", "C", "C", "C", "Si", "Si", "Si", "C", "C", "C", "Si", "Si", "Si", "C", "C", "C", "Si", "Si", "Si", "C", "C", "C", "Si", "Si", "Si", "C", "C", "C", "Si", "Si", "Si", "V", "V", "V", "H", "H", "H", "H", "H", "H", "V", "V", "V", "H", "H", "H", "H", "H", "H", "V", "V", "V", "H", "H", "H", "H", "H", "H", "V", "V", "V", "H", "H", "H"], "cartesian_positions_angstrom": [[1.569, 2.703, -15.016], [-1.507, 2.703, -15.016], [-4.583, 2.703, -15.016], [0.03, 1.817, -14.46], [-1.508, 4.48, -14.46], [-3.046, 1.817, -14.46], [-1.508, 0.926, -13.979], [0.03, 3.59, -13.979], [-3.046, 3.59, -13.979], [0.025, 1.798, -12.645], [-3.051, 1.798, -12.645], [-1.513, 4.462, -12.645], [-1.514, 0.911, -12.173], [0.024, 3.575, -12.173], [-3.052, 3.575, -12.173], [0.002, 5.33, -10.349], [1.54, 2.667, -10.349], [-1.536, 2.667, -10.349], [3.074, 3.552, -9.76], [-3.078, 3.552, -9.76], [-0.002, 3.552, -9.76], [-3.074, 3.553, -7.864], [3.077, 3.554, -7.864], [0.0, 3.553, -7.864], [-1.538, 4.442, -7.261], [0.001, 1.777, -7.261], [1.538, 4.44, -7.261], [0.0, 1.777, -5.349], [1.539, 4.44, -5.349], [-1.537, 4.44, -5.349], [1.538, 0.888, -4.73], [-1.537, 0.888, -4.73], [0.001, 3.552, -4.73], [1.538, 0.888, -2.832], [-1.538, 0.888, -2.832], [0.0, 3.552, -2.832], [-1.538, 2.664, -2.209], [0.0, 0.0, -2.209], [1.538, 2.664, -2.209], [-1.538, 2.664, -0.315], [0.0, 0.0, -0.315], [1.538, 2.664, -0.315], [1.538, 0.888, 0.315], [-1.538, 0.888, 0.315], [0.0, 3.552, 0.315], [1.538, 0.888, 2.203], [-1.538, 0.888, 2.203], [0.0, 3.552, 2.203], [0.0, 1.776, 2.826], [1.538, 4.44, 2.826], [-1.538, 4.44, 2.826], [0.0, 1.774, 4.716], [1.537, 4.438, 4.716], [-1.538, 4.439, 4.716], [1.538, 0.886, 5.358], [-1.539, 0.888, 5.358], [-0.001, 3.55, 5.358], [-3.075, 3.549, 7.234], [-1.538, 0.885, 7.234], [-0.0, 3.549, 7.234], [-1.538, 2.66, 7.862], [1.538, 2.661, 7.862], [0.001, -0.002, 7.863], [-1.537, 2.664, 9.727], [0.001, 0.0, 9.727], [1.539, 2.664, 9.727], [-3.074, 1.777, 11.42], [0.001, 1.777, 11.42], [3.077, 1.777, 11.42], [0.001, 3.552, 11.963], [-1.537, 0.888, 11.963], [1.539, 0.888, 11.963], [-3.073, 1.776, 13.245], [0.003, 1.776, 13.245], [3.078, 1.776, 13.245], [1.54, 0.888, 13.779], [-1.536, 0.888, 13.779], [0.002, 3.552, 13.779], [-1.535, 2.662, 14.31], [1.541, 2.662, 14.31], [0.003, -0.002, 14.31], [0.003, 3.548, 15.581], [-3.072, 3.548, 15.581], [-1.535, 0.885, 15.581], [0.002, -0.002, 16.122], [1.54, 2.662, 16.122], [-1.536, 2.662, 16.122], [0.003, 1.771, 16.671], [-3.073, 1.771, 16.671], [-1.535, 4.435, 16.671], [-4.61, 2.659, 17.932], [1.542, 2.659, 17.932], [-1.534, 2.659, 17.932], [0.003, 1.772, 18.483], [-3.073, 1.772, 18.483], [3.079, 1.772, 18.483], [0.004, 3.546, 19.031], [-3.072, 3.546, 19.031], [-1.534, 0.882, 19.031]]}, "structure_relaxed_in_r2scan": {"lattice_angstrom": [[4.614, 2.664, 0.0], [-4.614, 2.664, 0.0], [0.012, 1.772, 35.198]], "species": ["H", "H", "H", "V", "V", "V", "H", "H", "H", "H", "H", "H", "V", "V", "V", "Si", "Si", "Si", "C", "C", "C", "Si", "Si", "Si", "C", "C", "C", "Si", "Si", "Si", "C", "C", "C", "Si", "Si", "Si", "C", "C", "C", "Si", "Si", "Si", "C", "C", "C", "Si", "Si", "Si", "C", "C", "C", "Si", "Si", "Si", "C", "C", "C", "Si", "Si", "Si", "C", "C", "C", "Si", "Si", "Si", "V", "V", "V", "H", "H", "H", "H", "H", "H", "V", "V", "V", "H", "H", "H", "H", "H", "H", "V", "V", "V", "H", "H", "H", "H", "H", "H", "V", "V", "V", "H", "H", "H"], "cartesian_positions_angstrom": [[1.526, 2.657, -14.946], [-1.549, 2.657, -14.946], [-4.625, 2.657, -14.946], [-0.013, 1.769, -14.372], [-1.551, 4.432, -14.372], [-3.089, 1.769, -14.372], [-1.549, 0.882, -13.905], [-0.011, 3.546, -13.905], [-3.087, 3.546, -13.905], [-0.006, 1.772, -12.598], [-3.082, 1.771, -12.598], [-1.544, 4.435, -12.598], [-1.542, 0.884, -12.138], [-0.005, 3.547, -12.138], [-3.08, 3.547, -12.138], [-0.003, 5.325, -10.357], [1.535, 2.662, -10.357], [-1.541, 2.661, -10.357], [3.074, 3.55, -9.734], [-3.077, 3.55, -9.734], [-0.002, 3.55, -9.734], [-3.073, 3.553, -7.859], [3.078, 3.554, -7.859], [0.002, 3.553, -7.859], [-1.536, 4.442, -7.245], [0.002, 1.777, -7.245], [1.539, 4.441, -7.245], [0.002, 1.779, -5.348], [1.54, 4.442, -5.348], [-1.536, 4.442, -5.348], [1.539, 0.89, -4.723], [-1.536, 0.89, -4.723], [0.002, 3.554, -4.723], [1.538, 0.888, -2.832], [-1.538, 0.888, -2.832], [0.0, 3.552, -2.832], [-1.538, 2.664, -2.209], [0.0, 0.0, -2.209], [1.538, 2.664, -2.209], [-1.538, 2.664, -0.315], [0.0, 0.0, -0.315], [1.538, 2.664, -0.315], [1.538, 0.888, 0.315], [-1.538, 0.888, 0.315], [0.0, 3.552, 0.315], [1.538, 0.888, 2.203], [-1.538, 0.888, 2.203], [0.0, 3.552, 2.203], [0.0, 1.776, 2.826], [1.538, 4.44, 2.826], [-1.538, 4.44, 2.826], [-0.0, 1.775, 4.723], [1.538, 4.439, 4.723], [-1.538, 4.439, 4.723], [1.538, 0.888, 5.353], [-1.538, 0.888, 5.353], [-0.0, 3.551, 5.353], [-3.076, 3.551, 7.245], [-1.538, 0.888, 7.246], [-0.0, 3.552, 7.246], [-1.538, 2.663, 7.862], [1.537, 2.663, 7.862], [-0.0, 0.0, 7.862], [-1.538, 2.663, 9.746], [0.0, -0.0, 9.746], [1.538, 2.663, 9.746], [-3.076, 1.775, 11.446], [0.0, 1.775, 11.446], [3.076, 1.775, 11.446], [0.0, 3.55, 11.934], [-1.538, 0.886, 11.934], [1.538, 0.886, 11.934], [-3.075, 1.772, 13.234], [0.0, 1.772, 13.234], [3.076, 1.772, 13.234], [1.538, 0.884, 13.728], [-1.538, 0.884, 13.728], [0.0, 3.548, 13.728], [-1.538, 2.661, 14.287], [1.538, 2.661, 14.287], [0.0, -0.003, 14.287], [0.001, 3.549, 15.545], [-3.075, 3.549, 15.545], [-1.537, 0.885, 15.545], [0.001, -0.003, 16.1], [1.538, 2.661, 16.1], [-1.537, 2.661, 16.1], [0.001, 1.772, 16.64], [-3.075, 1.772, 16.64], [-1.537, 4.435, 16.64], [-4.613, 2.656, 17.899], [1.539, 2.656, 17.899], [-1.537, 2.656, 17.899], [0.001, 1.767, 18.44], [-3.075, 1.767, 18.44], [3.077, 1.767, 18.44], [0.0, 3.543, 18.995], [-3.076, 3.543, 18.995], [-1.538, 0.879, 18.995]]}}], "notes_on_the_results": {"notes": ["the search could add or remove atoms at the chemical potentials given, as if from a reservoir, and the interface energy includes what that gained; had the two crystals been their only source, with pure elements left over, the same cells would give 1.50 J/m², or less if those elements reacted in turn"]}, "run_times": ["structure search with the learned potential PET-MAD, 2 runs (99 to 245 atoms): 811 to 1,044 s each on 16 vCPUs (AMD EPYC, Intel Xeon).", "r²SCAN relaxation in our DFT code (99 atoms): 127 s on 16 vCPUs (AMD EPYC).", "r²SCAN single point in our DFT code (99 atoms): 170 s on 16 vCPUs (AMD EPYC)."]}